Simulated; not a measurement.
{"formula": "CuAuF6", "space_group": "P2_1/c", "property": "magnetic ground state among collinear orders", "method": {"name": "r²SCAN", "program": "dft", "known_error": "On insulators without a U in our tests, it told rightly whether a magnet has a net moment or is an antiferromagnet in 124 of 135, missed measured ordered moments by 0.4 μB on average, and gave an order to 9 of 22 that really have none. Its competing phases and elements may have used any of our builds. Put on one zero, their energies agreed within 0.13 meV per atom in nine of ten, but about one magnetic run in fifty ended in another state."}, "notes": ["The moments are spins alone, and a site's is that within a sphere whose radius is about 0.4 of its atom's shortest bond.", "The values with spin–orbit coupling rest on a further run, with no atom moved and the spins started along c. All the others leave it out."], "caution": "Some of these results are doubtful; see the notes after them.", "values": {"magnetic_order": "ferrimagnetic", "kind_of_order_is_decided_in_this_method": true, "net_moment_μB_per_formula_unit": 0.0, "site_moments_μB": {"Cu": 0.94, "Au": -0.7}, "with_spin_orbit": {"sizes_of_spin_moments_μB": {"Cu": 0.92, "Au": 0.66}, "net_spin_moment_μB_per_formula_unit": 0.07}, "without_it_on_the_same_k_points": {"sizes_of_spin_moments_μB": {"Cu": 0.94, "Au": 0.7}, "net_spin_moment_μB_per_formula_unit": 0.0}, "list_of_orders": [{"order": "the ground state's order (spins opposed in all of the Au–Cu pairs at 3.78 Å and none of the Cu–Cu pairs at 5.21 Å)", "energy_meV_per_magnetic_atom": -166}, {"order": "spins opposed in 2/3 of the Au–Cu pairs at 3.78 Å and none of the Cu–Cu pairs at 5.21 Å (0.5 μB on Au)", "energy_meV_per_magnetic_atom": -63}, {"order": "spins opposed in all of the Cu–Cu pairs at 5.21 Å (no moment on Au)", "energy_meV_per_magnetic_atom": -34}, {"order": "no moments", "energy_meV_per_magnetic_atom": 0}]}, "structure": {"cell": {"a": 5.206, "b": 5.466, "c": 9.181, "beta": 124.49}, "sites": [["Cu", "2a", 0, 0, 0], ["Au", "2d", 0.5, 0, 0.5], ["F", "4e", 0.1308, 0.0236, 0.2406], ["F", "4e", 0.2358, 0.7067, 0.0544], ["F", "4e", 0.3533, 0.1871, 0.0541]], "relaxed_in": "r²SCAN", "starting_structure": "a calculated one from the Alexandria database"}, "ground_state": {"method": "r²SCAN", "program": "dft", "energy_above_hull_meV_per_atom": 44}, "notes_on_the_results": {"notes": ["By their coarse meshes of k-points, the list's energies can be several meV off.", "Spins are opposed in all of the Au–Cu pairs at 3.78 Å and in none of the Au–Au pairs at 5.21 Å. The pairs that F bridges at over 140° are Au–F–Cu at 3.78 Å (145 to 146°), all opposed.", "This is the lowest state found from 18 collinear starts. The list's distances and energies, per Cu or Au atom, are from rougher runs with fewer k-points, on one structure close to the final one. With the two compared states relaxed and with the full k-points, this state lies 114 meV per Cu or Au atom below the state without moments. In the list, the states at −63, −34 and 0 are metals.", "Without a U, the gap in r²SCAN of a compound with moments on an open d shell can be several times too narrow."]}}